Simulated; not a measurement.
{"step": "RuO2* → RuO* + O*", "face": "RuAl(100)", "about": "Part of a network of reactions for the thermal atomic layer deposition of RuAl on itself. The slab was cut from the crystal at rev-vdW-DF2's lattice (a = 2.993 Å), and is 8.8 Å thick, with its lowest 57% of atoms held and Al outermost. In rev-vdW-DF2 it had the lowest surface energy of 8 endings of 5 low-index faces that aren't polar, each in its smallest cell, at chemical potentials midway between those of the film's equilibria with its two neighbouring solids. In rev-vdW-DF2's tests of this slab with Cl, CO and an adatom, a finer k-mesh than the energies' moved an energy of adsorption by up to 0.02 eV (0.9%), a wider cell (where the site was the same) by 0.02 eV (0.9%), and more held layers by 0.02 eV (1.2%), where the percentages are of those energies' mean size.", "method": "Plane-wave PAW DFT in our DFT code. rev-vdW-DF2 made the structures and vibrations, from starts that learned potentials proposed, and r²SCAN+rVV10, optB88-vdW and RPBE are single points on those structures. optB88-vdW is close kin to rev-vdW-DF2, so their agreement shows little, and RPBE has no dispersion, so it binds large fragments too weakly. A star marks what is adsorbed. Each fragment is alone in its cell on a clean face, where a film that grows is crowded and rough. Energies are electronic, with no zero-point energy unless they say so. The slab is Al48Ru36, with its lowest 48 atoms held, in a cell of 1.07 nm² by 22.5 Å, with a dipole correction. Its k-mesh is 2×2 shifted for structures and 3×3 for energies, which are extrapolated from a Gaussian smearing of 0.2 eV. Each energy had a search for lower electronic states. rev-vdW-DF2's also tested for a magnet, and the other methods have spin only where it found one. Wavenumbers are with the slab held still, so by the reduced mass the stretch of a bond to one of its atoms is too low, by up to about half where that atom is much the lighter. Reactants and products are each at their lowest found, and apart, from runs that aren't among those timed here. Free molecules and solids were relaxed in rev-vdW-DF2 too, in cells and meshes of their own, and each method has one cutoff for them and the slab. Atoms count as bonded within 1.22 times the sum of their covalent radii plus 0.1 Å, and hollows of different stacking aren't told apart.", "search": "The learned potential PET-MAD began 18 scans and 40 guesses with the bonds half made, and refined the lowest, which it also tried at 24 other places. Another learned potential climbed from 32 copies of the lowest tops. DFT tried 2 of the lowest paths, and a lower one may exist. Moves between sites and conformers are taken to be faster than the step. One calculator jumped between all these structures, which is the likely cause of any warning on its trajectory's energy.", "known_errors": ["Against 15 barriers of small molecules on Ru, Rh, Ir and NiAl, derived from measurements (three are those of functionals that match molecular beams, one of them RPBE), the mean absolute error was 0.41 eV (46% of the mean size) in rev-vdW-DF2, 0.50 (55%) in r²SCAN+rVV10, 0.35 (39%) in optB88-vdW and 0.16 (18%) in RPBE. On average rev-vdW-DF2 put the 7 from the gas 0.56 eV (77%) too low, the 5 splittings on the surface 0.29 eV (31%) too low and the 3 recombinations 0.28 eV (22%) too high. In rev-vdW-DF2, 29 differences between them of over 0.2 eV (0.87 on average) were 58% off, and 86% had the right sign. So rev-vdW-DF2 missed our pass mark (0.2 eV and 25%, with differences under 50% off and 85% right in sign). RPBE met it. Trends between faces are barely tested. No measured case had a halogen, a precursor or a large ligand, or was on Mo or a silicide.", "In all 26 whole reactions that were checked against tabulated enthalpies (of metal halides, carbonyls and RuO₄), all four methods put the way from the gaseous precursor to the film too far uphill, by a mean 1.6 to 1.9 eV a molecule (47% to 57% of the mean size). Their spread doesn't show this error, and how it's shared among the steps is unknown.", "A random 162 steps were searched again on PET-MAD alone, about three times as hard and from another seed. In rev-vdW-DF2 its top was over 0.1 eV lower (about 14% of a typical barrier) in 24, and that much higher in 11. Only 10 of the lower ones were converged saddles that lead to the products, and those were at most 0.5 eV lower.", "As a test of the program alone, VASP made r²SCAN+rVV10 single points on the same structures for 1099 steps of smaller fragments without spin. Its barriers differed from our DFT code's by a mean 0.004 eV (0.6% of their mean size), and by at most 0.03."], "outcome": "On the lowest proposed path DFT couldn't converge this step's saddle, so the barrier is only an estimate, which may be too high or too low. The top is no stationary point: DFT relaxed it with its reacting coordinates held where PET-MAD's path was highest, and with springs on any other bond within the adsorbate that was about to part. ", "reaction_energy_eV": {"rev-vdW-DF2": 0.04, "r²SCAN+rVV10": 0.44, "optB88-vdW": -0.05, "RPBE": 0.15, "range": "0.49 eV, 288% of their mean size (0.49 eV without RPBE)", "signs": "differ"}, "in_rev-vdW-DF2": {"apart": {"RuO2*": "Ru to 4 Al and 1 Ru; O to 1 Al (×2)", "RuO*": "Ru to 4 Al and 1 Ru; O to 2 Al", "O*": "O to 2 Al"}, "at_the_top": {"bonds_to_the_slab_Å": {"Ru1–Al(s)": [2.37, 2.38, 2.69, 2.7], "Ru1–Ru(s)": [2.9], "O2–Al(s)": [1.89, 1.9], "O3–Al(s)": [1.78, 1.8]}, "own_bonds_Å": {"Ru1–O2": 2.0}, "bader_charge_e": -3.99, "bader_charges_e": {"Ru1": -1.0, "O2": -1.43, "O3": -1.56}, "work_function_eV": {"clean": 3.36, "with_it": 4.09}, "d_band_centre_of_the_bonded_atoms_when_clean_eV": -1.24, "largest_move_of_a_slab_atom_Å": 0.27, "wavenumbers_cm-1": "92i 101 159 170 328 380 461 499 523", "structure_Å": "Ru1 0.00 0.00 1.54; O2 1.11 1.66 1.48; O3 0.15 -3.26 1.23; Ru(s) 0.22 0.29 -1.34; Al(s) -1.88 -0.04 0.09; Al(s) 0.70 -1.86 0.23; Al(s) -0.08 2.32 0.17; Al(s) 2.19 0.80 0.18; Al(s) -0.95 -4.15 0.15"}}, "notes": ["No barrier was sought between the gas and its adsorbed state."], "run_times": ["a search for a fragment's poses with the learned potential PET-MAD (87 atoms): 348 s on 16 vCPUs (AMD EPYC).", "a search for a step's saddles with the learned potential PET-MAD (87 atoms): 668 s on 16 vCPUs (AMD EPYC).", "rev-vdW-DF2 search for a saddle and its ends in our DFT code, with the learned potential PET-MAD choosing the steps, 2 runs (87 atoms): 234 to 2,392 s each on 16 vCPUs (AMD EPYC).", "rev-vdW-DF2 relaxation of a slab in our DFT code (84 atoms): 28 s on 16 vCPUs (AMD EPYC).", "rev-vdW-DF2 single point on a slab in our DFT code, with a search for lower electronic states, 3 runs (84 to 87 atoms): 15 to 257 s each on 16 vCPUs (AMD EPYC).", "r²SCAN+rVV10 single point on a slab in our DFT code, with a search for lower electronic states, 2 runs (84 to 87 atoms): 119 to 132 s each on 16 vCPUs (AMD EPYC).", "optB88-vdW single point on a slab in our DFT code, with a search for lower electronic states, 2 runs (84 to 87 atoms): 25 to 39 s each on 16 vCPUs (AMD EPYC).", "RPBE single point on a slab in our DFT code, with a search for lower electronic states, 2 runs (84 to 87 atoms): 26 to 38 s each on 16 vCPUs (AMD EPYC).", "searches for saddles and their ends with a learned potential, and not DFT (87 atoms): 14 s on one shared H100.", "rev-vdW-DF2 force constants of an adsorbate by finite differences in our DFT code (87 atoms): 263 s on 16 vCPUs (AMD EPYC)."]}